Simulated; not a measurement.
{"material": "amorphous Lu₁O₁.₂₉N₀.₁₄ on GaN", "family": "amorphous insulators on GaN and silicon carbide", "design": {"channel": "GaN", "host": "Lu", "guest": null, "share": 0.3, "nitrogen": 0.1}, "what": "one periodic stack of amorphous Lu₁O₁.₂₉N₀.₁₄ and GaN(0001), with two interfaces", "formula": "Ga120Lu43H18N127O63", "method": "Quenched from the melt with the learned potential PET-MAD, and partly relaxed in r²SCAN with the channel's inner planes held. The barriers use this stack's line-up, HSE06 edges for the channel, and dielectric-dependent PBE0 edges for the vibrating glass. The channel is two mirrored halves, whose backs are capped with hydrogen and face each other across a gap.", "check_against_measurements": {"summary": "Barriers for holes were compared with 18 photoemission values from three groups, mostly of simple oxides on GaN. A change of insulator within one group's values was 0.63 eV off, against 1.03 eV for predicting no change, but among the metal oxides alone it was hardly better than predicting no change. Barriers for electrons failed the same check (1.6 eV off, no better than no change), and oxynitrides, the interface's own dipole and the other properties are unchecked.", "properties": {"barrier for holes": {"bar": "missed, with an error in a change of 0.63 eV, where 0.5 was allowed and predicting no change gives 1.03", "least_change_taken_as_resolved": "0.65 eV"}}, "failed": {"barrier for electrons": "an error in a change of 1.63 eV, against a bar of 0.50 and 1.60 for predicting no change"}}, "known_limit": "Against 12 measured cases on GaN and SiC, ten of this method's conduction edges were within about 0.8 eV, as often high as low. MgO's was about 3 eV too low, and that of an oxide of Al and Ti 1.5 eV too high. So a change in the barrier for electrons between insulators was no better than predicting none.", "caveats": ["By our own rule, a cell is partly crystallised if its cations' strongest Bragg peak is over half a perfect crystal's. Glassy ones have 0.15 to 0.4 of it, and some lie between.", "The hybrid's gaps of these glasses can miss those of real films by about 2 eV either way. Silica's is 9.9 eV against a measured 8.9 (Afanas'ev and Stesmans, 2000), and MgO's barriers on GaN are 2.3 eV for holes and 0.1 for electrons, against a measured 1.2 and 2.8 (Supardan and colleagues, 2019)."], "quench_ps": 13.8, "partly_crystallised": false, "strongest_bragg_peak_of_the_cations": 0.395, "barriers_ev": {"electrons": 1.464, "holes": -0.445}, "r2scan_gap_at_one_k_point_ev": 0.628, "largest_force_left_ev_angstrom": 0.105, "structure_from_learned_potential": {"lattice_angstrom": [[9.567, 5.524, 0.0], [-9.567, 5.524, 0.0], [0.0, 0.0, 45.256]], "sites_fractional": [["Ga", 0.0094, 0.5081, 0.6231], ["Ga", 0.1656, 0.8456, 0.6211], ["Ga", 0.0024, 0.0042, 0.6215], ["Ga", 0.1676, 0.3309, 0.6215], ["Ga", 0.3371, 0.6805, 0.6207], ["Ga", 0.337, 0.1663, 0.6205], ["Ga", 0.5011, 0.5015, 0.6125], ["Ga", 0.6667, 0.8348, 0.6199], ["Ga", 0.4988, 0.003, 0.6173], ["Ga", 0.6787, 0.3468, 0.6205], ["Ga", 0.8365, 0.6749, 0.626], ["Ga", 0.8341, 0.17, 0.6113], ["N", 0.1688, 0.6746, 0.6067], ["N", 0.3364, 0.0058, 0.6039], ["N", 0.1708, 0.1692, 0.6065], ["N", 0.3324, 0.5044, 0.6078], ["N", 0.5035, 0.8376, 0.6049], ["N", 0.5067, 0.3373, 0.6053], ["N", 0.6691, 0.6691, 0.6062], ["N", 0.8333, 0.0018, 0.6055], ["N", 0.6688, 0.174, 0.6053], ["N", 0.8443, 0.5117, 0.6074], ["N", 0.9934, 0.8361, 0.606], ["N", 0.0045, 0.3379, 0.6068], ["Ga", 0.1664, 0.6684, 0.5634], ["Ga", 0.3324, 1.0, 0.5619], ["Ga", 0.1671, 0.1661, 0.5631], ["Ga", 0.3316, 0.5009, 0.5624], ["Ga", 0.5002, 0.8334, 0.5621], ["Ga", 0.5006, 0.3317, 0.5618], ["Ga", 0.6701, 0.6686, 0.5623], ["Ga", 0.8339, 0.9982, 0.5617], ["Ga", 0.6649, 0.1676, 0.5614], ["Ga", 0.8359, 0.5032, 0.5639], ["Ga", 0.9988, 0.8329, 0.5634], ["Ga", 0.0027, 0.3368, 0.5621], ["N", 0.0, 0.5, 0.5484], ["N", 0.1667, 0.8333, 0.5484], ["N", 0.0, 0.0, 0.5484], ["N", 0.1667, 0.3333, 0.5484], ["N", 0.3333, 0.6667, 0.5484], ["N", 0.3333, 0.1667, 0.5484], ["N", 0.5, 0.5, 0.5484], ["N", 0.6667, 0.8333, 0.5484], ["N", 0.5, 0.0, 0.5484], ["N", 0.6667, 0.3333, 0.5484], ["N", 0.8333, 0.6667, 0.5484], ["N", 0.8333, 0.1667, 0.5484], ["Ga", 0.0, 0.5, 0.5052], ["Ga", 0.1667, 0.8333, 0.5052], ["Ga", 0.0, 0.0, 0.5052], ["Ga", 0.1667, 0.3333, 0.5052], ["Ga", 0.3333, 0.6667, 0.5052], ["Ga", 0.3333, 0.1667, 0.5052], ["Ga", 0.5, 0.5, 0.5052], ["Ga", 0.6667, 0.8333, 0.5052], ["Ga", 0.5, 0.0, 0.5052], ["Ga", 0.6667, 0.3333, 0.5052], ["Ga", 0.8333, 0.6667, 0.5052], ["Ga", 0.8333, 0.1667, 0.5052], ["N", 0.1667, 0.6667, 0.4911], ["N", 0.3333, 1.0, 0.4911], ["N", 0.1667, 0.1667, 0.4911], ["N", 0.3333, 0.5, 0.4911], ["N", 0.5, 0.8333, 0.4911], ["N", 0.5, 0.3333, 0.4911], ["N", 0.6667, 0.6667, 0.4911], ["N", 0.8333, 1.0, 0.4911], ["N", 0.6667, 0.1667, 0.4911], ["N", 0.8333, 0.5, 0.4911], ["N", 0.0, 0.8333, 0.4911], ["N", 1.0, 0.3333, 0.4911], ["Ga", 0.1667, 0.6667, 0.4478], ["Ga", 0.3333, 1.0, 0.4478], ["Ga", 0.1667, 0.1667, 0.4478], ["Ga", 0.3333, 0.5, 0.4478], ["Ga", 0.5, 0.8333, 0.4478], ["Ga", 0.5, 0.3333, 0.4478], ["Ga", 0.6667, 0.6667, 0.4478], ["Ga", 0.8333, 1.0, 0.4478], ["Ga", 0.6667, 0.1667, 0.4478], ["Ga", 0.8333, 0.5, 0.4478], ["Ga", 0.0, 0.8333, 0.4478], ["Ga", 1.0, 0.3333, 0.4478], ["N", 0.0, 0.5, 0.4337], ["N", 0.1667, 0.8333, 0.4337], ["N", 0.0, 0.0, 0.4337], ["N", 0.1667, 0.3333, 0.4337], ["N", 0.3333, 0.6667, 0.4337], ["N", 0.3333, 0.1667, 0.4337], ["N", 0.5, 0.5, 0.4337], ["N", 0.6667, 0.8333, 0.4337], ["N", 0.5, 0.0, 0.4337], ["N", 0.6667, 0.3333, 0.4337], ["N", 0.8333, 0.6667, 0.4337], ["N", 0.8333, 0.1667, 0.4337], ["Ga", 0.0, 0.5, 0.3904], ["Ga", 0.1667, 0.8333, 0.3904], ["Ga", 0.0, 0.0, 0.3904], ["Ga", 0.1667, 0.3333, 0.3904], ["Ga", 0.3333, 0.6667, 0.3904], ["Ga", 0.3333, 0.1667, 0.3904], ["Ga", 0.5, 0.5, 0.3904], ["Ga", 0.6667, 0.8333, 0.3904], ["Ga", 0.5, 0.0, 0.3904], ["Ga", 0.6667, 0.3333, 0.3904], ["Ga", 0.8333, 0.6667, 0.3904], ["Ga", 0.8333, 0.1667, 0.3904], ["N", 0.1667, 0.6667, 0.3763], ["N", 0.3333, 1.0, 0.3763], ["N", 0.1667, 0.1667, 0.3763], ["N", 0.3333, 0.5, 0.3763], ["N", 0.5, 0.8333, 0.3763], ["N", 0.5, 0.3333, 0.3763], ["N", 0.6667, 0.6667, 0.3763], ["N", 0.8333, 1.0, 0.3763], ["N", 0.6667, 0.1667, 0.3763], ["N", 0.8333, 0.5, 0.3763], ["N", 0.0, 0.8333, 0.3763], ["N", 1.0, 0.3333, 0.3763], ["H", 0.3333, 1.0, 0.3537], ["H", 0.1667, 0.1667, 0.3537], ["H", 0.3333, 0.5, 0.3537], ["H", 0.5, 0.8333, 0.3537], ["H", 0.6667, 0.6667, 0.3537], ["H", 0.6667, 0.1667, 0.3537], ["H", 0.8333, 0.5, 0.3537], ["H", 0.0, 0.8333, 0.3537], ["H", 1.0, 0.3333, 0.3537], ["Ga", 0.9987, 0.4986, 0.999], ["Ga", 0.169, 0.8306, 0.0024], ["Ga", 0.9998, 0.0011, 0.0007], ["Ga", 0.1624, 0.3252, 0.0021], ["Ga", 0.3319, 0.6595, 0.0015], ["Ga", 0.3376, 0.1694, 0.0], ["Ga", 0.4985, 0.4967, 0.0087], ["Ga", 0.668, 0.8356, 0.9979], ["Ga", 0.4934, 0.9914, 0.9985], ["Ga", 0.6669, 0.3323, 0.9951], ["Ga", 0.8292, 0.6572, 0.0012], ["Ga", 0.8317, 0.1667, 0.0072], ["N", 0.1661, 0.6607, 0.015], ["N", 0.3355, 0.0021, 0.0143], ["N", 0.1672, 0.1618, 0.0152], ["N", 0.3293, 0.4918, 0.016], ["N", 0.4999, 0.8294, 0.0138], ["N", 0.5056, 0.3332, 0.0151], ["N", 0.6655, 0.6682, 0.0137], ["N", 0.8322, 0.9988, 0.0144], ["N", 0.6614, 0.1624, 0.0127], ["N", 0.8309, 0.4922, 0.0143], ["N", 0.9963, 0.8307, 0.0138], ["N", 0.9984, 0.3327, 0.0153], ["Ga", 0.1661, 0.6654, 0.0578], ["Ga", 0.334, 0.0005, 0.0574], ["Ga", 0.1671, 0.1657, 0.0579], ["Ga", 0.3316, 0.4993, 0.0591], ["Ga", 0.5004, 0.8334, 0.057], ["Ga", 0.5011, 0.3313, 0.0583], ["Ga", 0.6686, 0.6691, 0.0581], ["Ga", 0.8333, 0.9985, 0.0582], ["Ga", 0.6639, 0.1665, 0.0572], ["Ga", 0.8328, 0.498, 0.057], ["Ga", 0.9998, 0.8331, 0.0573], ["Ga", 0.0009, 0.3351, 0.0586], ["N", 0.0, 0.5, 0.0715], ["N", 0.1667, 0.8333, 0.0715], ["N", 0.0, 0.0, 0.0715], ["N", 0.1667, 0.3333, 0.0715], ["N", 0.3333, 0.6667, 0.0715], ["N", 0.3333, 0.1667, 0.0715], ["N", 0.5, 0.5, 0.0715], ["N", 0.6667, 0.8333, 0.0715], ["N", 0.5, 0.0, 0.0715], ["N", 0.6667, 0.3333, 0.0715], ["N", 0.8333, 0.6667, 0.0715], ["N", 0.8333, 0.1667, 0.0715], ["Ga", 0.0, 0.5, 0.1148], ["Ga", 0.1667, 0.8333, 0.1148], ["Ga", 0.0, 0.0, 0.1148], ["Ga", 0.1667, 0.3333, 0.1148], ["Ga", 0.3333, 0.6667, 0.1148], ["Ga", 0.3333, 0.1667, 0.1148], ["Ga", 0.5, 0.5, 0.1148], ["Ga", 0.6667, 0.8333, 0.1148], ["Ga", 0.5, 0.0, 0.1148], ["Ga", 0.6667, 0.3333, 0.1148], ["Ga", 0.8333, 0.6667, 0.1148], ["Ga", 0.8333, 0.1667, 0.1148], ["N", 0.1667, 0.6667, 0.1289], ["N", 0.3333, 1.0, 0.1289], ["N", 0.1667, 0.1667, 0.1289], ["N", 0.3333, 0.5, 0.1289], ["N", 0.5, 0.8333, 0.1289], ["N", 0.5, 0.3333, 0.1289], ["N", 0.6667, 0.6667, 0.1289], ["N", 0.8333, 1.0, 0.1289], ["N", 0.6667, 0.1667, 0.1289], ["N", 0.8333, 0.5, 0.1289], ["N", 0.0, 0.8333, 0.1289], ["N", 1.0, 0.3333, 0.1289], ["Ga", 0.1667, 0.6667, 0.1722], ["Ga", 0.3333, 1.0, 0.1722], ["Ga", 0.1667, 0.1667, 0.1722], ["Ga", 0.3333, 0.5, 0.1722], ["Ga", 0.5, 0.8333, 0.1722], ["Ga", 0.5, 0.3333, 0.1722], ["Ga", 0.6667, 0.6667, 0.1722], ["Ga", 0.8333, 1.0, 0.1722], ["Ga", 0.6667, 0.1667, 0.1722], ["Ga", 0.8333, 0.5, 0.1722], ["Ga", 0.0, 0.8333, 0.1722], ["Ga", 1.0, 0.3333, 0.1722], ["N", 0.0, 0.5, 0.1863], ["N", 0.1667, 0.8333, 0.1863], ["N", 0.0, 0.0, 0.1863], ["N", 0.1667, 0.3333, 0.1863], ["N", 0.3333, 0.6667, 0.1863], ["N", 0.3333, 0.1667, 0.1863], ["N", 0.5, 0.5, 0.1863], ["N", 0.6667, 0.8333, 0.1863], ["N", 0.5, 0.0, 0.1863], ["N", 0.6667, 0.3333, 0.1863], ["N", 0.8333, 0.6667, 0.1863], ["N", 0.8333, 0.1667, 0.1863], ["Ga", 0.0, 0.5, 0.2296], ["Ga", 0.1667, 0.8333, 0.2296], ["Ga", 0.0, 0.0, 0.2296], ["Ga", 0.1667, 0.3333, 0.2296], ["Ga", 0.3333, 0.6667, 0.2296], ["Ga", 0.3333, 0.1667, 0.2296], ["Ga", 0.5, 0.5, 0.2296], ["Ga", 0.6667, 0.8333, 0.2296], ["Ga", 0.5, 0.0, 0.2296], ["Ga", 0.6667, 0.3333, 0.2296], ["Ga", 0.8333, 0.6667, 0.2296], ["Ga", 0.8333, 0.1667, 0.2296], ["N", 0.1667, 0.6667, 0.2437], ["N", 0.3333, 1.0, 0.2437], ["N", 0.1667, 0.1667, 0.2437], ["N", 0.3333, 0.5, 0.2437], ["N", 0.5, 0.8333, 0.2437], ["N", 0.5, 0.3333, 0.2437], ["N", 0.6667, 0.6667, 0.2437], ["N", 0.8333, 1.0, 0.2437], ["N", 0.6667, 0.1667, 0.2437], ["N", 0.8333, 0.5, 0.2437], ["N", 0.0, 0.8333, 0.2437], ["N", 1.0, 0.3333, 0.2437], ["H", 0.3333, 1.0, 0.2662], ["H", 0.1667, 0.1667, 0.2662], ["H", 0.3333, 0.5, 0.2662], ["H", 0.5, 0.8333, 0.2662], ["H", 0.6667, 0.6667, 0.2662], ["H", 0.6667, 0.1667, 0.2662], ["H", 0.8333, 0.5, 0.2662], ["H", 0.0, 0.8333, 0.2662], ["H", 1.0, 0.3333, 0.2662], ["O", 0.7755, 0.9864, 0.8754], ["O", 0.6599, 0.7968, 0.8334], ["Lu", 0.8633, 0.2258, 0.8768], ["Lu", 0.2331, 0.5217, 0.6868], ["O", 0.475, 0.2879, 0.7182], ["N", 0.1749, 0.9057, 0.6593], ["Lu", 0.8776, 0.5288, 0.6872], ["Lu", 0.7352, 0.2003, 0.7426], ["Lu", 0.1791, 0.1736, 0.9353], ["Lu", 0.3032, 0.2786, 0.6934], ["Lu", 0.62, 0.4347, 0.7483], ["O", 0.8649, 0.4261, 0.8844], ["Lu", 0.2837, 0.4992, 0.7585], ["O", 0.4216, 0.6883, 0.7843], ["O", 0.4758, 0.4606, 0.7799], ["N", 0.656, 0.3257, 0.9541], ["O", 0.6824, 0.8586, 0.9573], ["O", 0.2173, 0.8483, 0.8724], ["O", 0.0398, 0.1238, 0.8976], ["Lu", 0.3537, 0.545, 0.8814], ["O", 0.9233, 0.8095, 0.842], ["Lu", 0.8397, 0.9926, 0.9216], ["O", 0.3203, 0.3795, 0.9133], ["O", 0.9599, 0.7082, 0.7804], ["Lu", 0.3549, 0.0806, 0.7448], ["Lu", 0.5019, 0.6036, 0.8165], ["Lu", 0.349, 0.2749, 0.8079], ["O", 0.8236, 0.6399, 0.9611], ["O", 0.3767, 0.6777, 0.8458], ["O", 0.1865, 0.9937, 0.9179], ["O", 0.7761, 0.1537, 0.6977], ["N", 0.4634, 0.9992, 0.7158], ["O", 0.1319, 0.3032, 0.9627], ["Lu", 0.458, 0.8546, 0.7514], ["Lu", 0.7762, 0.855, 0.7511], ["Lu", 0.9982, 0.3559, 0.8012], ["O", 0.5538, 0.7141, 0.8956], ["O", 0.9192, 0.2384, 0.7635], ["O", 0.358, 0.4185, 0.8449], ["Lu", 0.6348, 0.668, 0.6912], ["Lu", 0.0897, 0.6025, 0.8772], ["Lu", 0.9759, 0.1733, 0.6907], ["N", 0.2679, 0.8696, 0.7729], ["O", 0.1666, 0.8192, 0.963], ["O", 0.2702, 0.6528, 0.7261], ["O", 0.2746, 0.6601, 0.9089], ["O", 0.1556, 0.3282, 0.7219], ["N", 0.8232, 0.6785, 0.668], ["Lu", 0.0993, 0.6822, 0.7516], ["Lu", 0.842, 0.4958, 0.9302], ["O", 0.1382, 0.5489, 0.7803], ["O", 0.1621, 0.3225, 0.6627], ["Lu", 0.659, 0.364, 0.863], ["O", 0.5635, 0.227, 0.7688], ["O", 0.9923, 0.0062, 0.9595], ["O", 0.3412, 0.6243, 0.9622], ["O", 0.3874, 0.2158, 0.6593], ["Lu", 0.3864, 0.0597, 0.8607], ["Lu", 0.5055, 0.3658, 0.928], ["O", 0.9992, 0.4835, 0.9585], ["Lu", 0.0702, 0.1482, 0.7569], ["O", 0.6003, 0.8183, 0.7227], ["O", 0.9679, 0.2036, 0.8373], ["N", 0.9359, 0.9664, 0.7853], ["Lu", 0.8747, 0.5914, 0.8175], ["Lu", 0.5567, 0.8885, 0.8617], ["Lu", 0.6109, 0.1487, 0.8082], ["O", 0.916, 0.003, 0.7214], ["O", 0.8052, 0.367, 0.8148], ["O", 0.4766, 0.9632, 0.958], ["Lu", 0.8642, 0.9701, 0.8286], ["Lu", 0.6122, 0.9519, 0.6873], ["Lu", 0.0175, 0.8877, 0.6884], ["O", 0.4782, 0.9379, 0.9018], ["O", 0.1132, 0.4141, 0.8845], ["O", 0.3396, 0.706, 0.6616], ["Lu", 0.0985, 0.9213, 0.7991], ["O", 0.0335, 0.501, 0.6643], ["O", 0.1884, 0.0769, 0.7171], ["O", 0.6767, 0.5449, 0.8387], ["O", 0.3572, 0.2191, 0.9612], ["O", 0.4983, 0.2181, 0.8972], ["O", 0.0275, 0.6908, 0.9121], ["O", 0.6594, 0.153, 0.8593], ["O", 0.0641, 0.7287, 0.7085], ["Lu", 0.4904, 0.7848, 0.9344], ["O", 0.1825, 0.3279, 0.7901], ["O", 0.8018, 0.1663, 0.9225], ["O", 0.6406, 0.0165, 0.7741], ["O", 0.7178, 0.6527, 0.7338], ["O", 0.4453, 0.9487, 0.8297], ["Lu", 0.2808, 0.8362, 0.686], ["O", 0.422, 0.5067, 0.6937], ["Lu", 0.2805, 0.7395, 0.8117], ["Lu", 0.1547, 0.2478, 0.8611], ["Lu", 0.9916, 0.8202, 0.9434], ["O", 0.9786, 0.0303, 0.661], ["O", 0.7082, 0.3569, 0.6609], ["Lu", 0.5997, 0.1346, 0.9277], ["Lu", 0.7259, 0.7001, 0.874], ["O", 0.4952, 0.2337, 0.8309], ["O", 0.7886, 0.4131, 0.7282], ["O", 0.6745, 0.5115, 0.9005], ["O", 0.0703, 0.6219, 0.8322], ["O", 0.879, 0.8305, 0.9057], ["O", 0.4982, 0.0091, 0.6578], ["Lu", 0.1609, 0.4701, 0.9364], ["Lu", 0.0699, 0.9219, 0.877], ["N", 0.194, 0.0841, 0.8435], ["Lu", 0.5387, 0.1935, 0.6827], ["Lu", 0.2637, 0.8521, 0.9208], ["O", 0.6554, 0.8256, 0.6602], ["O", 0.2345, 0.1155, 0.7774]]}, "structure_after_r2scan": {"lattice_angstrom": [[9.567, 5.524, 0.0], [-9.567, 5.524, 0.0], [0.0, 0.0, 45.256]], "sites_fractional": [["Ga", 0.0079, 0.5065, 0.6225], ["Ga", 0.1647, 0.8445, 0.6214], ["Ga", 0.0021, 0.003, 0.6215], ["Ga", 0.1662, 0.3291, 0.6212], ["Ga", 0.3361, 0.68, 0.6208], ["Ga", 0.3375, 0.1646, 0.6208], ["Ga", 0.5002, 0.5007, 0.6136], ["Ga", 0.6657, 0.833, 0.6194], ["Ga", 0.4987, 0.0029, 0.6174], ["Ga", 0.6777, 0.3453, 0.6197], ["Ga", 0.8351, 0.6729, 0.6256], ["Ga", 0.8333, 0.1689, 0.612], ["N", 0.1682, 0.6736, 0.6063], ["N", 0.3359, 0.0043, 0.6038], ["N", 0.1713, 0.168, 0.6064], ["N", 0.3316, 0.5038, 0.6075], ["N", 0.5025, 0.8373, 0.6047], ["N", 0.506, 0.3371, 0.605], ["N", 0.6679, 0.6676, 0.6057], ["N", 0.8328, 0.0011, 0.6052], ["N", 0.6685, 0.1729, 0.6048], ["N", 0.8437, 0.5106, 0.6067], ["N", 0.9932, 0.8355, 0.6058], ["N", 0.0033, 0.3364, 0.6062], ["Ga", 0.1664, 0.6684, 0.5636], ["Ga", 0.3323, 0.9999, 0.5621], ["Ga", 0.1672, 0.1659, 0.5634], ["Ga", 0.3318, 0.501, 0.5629], ["Ga", 0.4999, 0.8334, 0.5624], ["Ga", 0.5005, 0.332, 0.5621], ["Ga", 0.6696, 0.6679, 0.5626], ["Ga", 0.8338, 0.9983, 0.562], ["Ga", 0.6651, 0.1675, 0.5616], ["Ga", 0.836, 0.5034, 0.5639], ["Ga", 0.9986, 0.8328, 0.5636], ["Ga", 0.0023, 0.3365, 0.5624], ["N", 0.0, 0.5, 0.5484], ["N", 0.1667, 0.8333, 0.5484], ["N", 0.0, 0.0, 0.5484], ["N", 0.1667, 0.3333, 0.5484], ["N", 0.3333, 0.6667, 0.5484], ["N", 0.3333, 0.1667, 0.5484], ["N", 0.5, 0.5, 0.5484], ["N", 0.6667, 0.8333, 0.5484], ["N", 0.5, 0.0, 0.5484], ["N", 0.6667, 0.3333, 0.5484], ["N", 0.8333, 0.6667, 0.5484], ["N", 0.8333, 0.1667, 0.5484], ["Ga", 0.0, 0.5, 0.5052], ["Ga", 0.1667, 0.8333, 0.5052], ["Ga", 0.0, 0.0, 0.5052], ["Ga", 0.1667, 0.3333, 0.5052], ["Ga", 0.3333, 0.6667, 0.5052], ["Ga", 0.3333, 0.1667, 0.5052], ["Ga", 0.5, 0.5, 0.5052], ["Ga", 0.6667, 0.8333, 0.5052], ["Ga", 0.5, 0.0, 0.5052], ["Ga", 0.6667, 0.3333, 0.5052], ["Ga", 0.8333, 0.6667, 0.5052], ["Ga", 0.8333, 0.1667, 0.5052], ["N", 0.1667, 0.6667, 0.4911], ["N", 0.3333, 1.0, 0.4911], ["N", 0.1667, 0.1667, 0.4911], ["N", 0.3333, 0.5, 0.4911], ["N", 0.5, 0.8333, 0.4911], ["N", 0.5, 0.3333, 0.4911], ["N", 0.6667, 0.6667, 0.4911], ["N", 0.8333, 1.0, 0.4911], ["N", 0.6667, 0.1667, 0.4911], ["N", 0.8333, 0.5, 0.4911], ["N", 0.0, 0.8333, 0.4911], ["N", 1.0, 0.3333, 0.4911], ["Ga", 0.1667, 0.6667, 0.4478], ["Ga", 0.3333, 1.0, 0.4478], ["Ga", 0.1667, 0.1667, 0.4478], ["Ga", 0.3333, 0.5, 0.4478], ["Ga", 0.5, 0.8333, 0.4478], ["Ga", 0.5, 0.3333, 0.4478], ["Ga", 0.6667, 0.6667, 0.4478], ["Ga", 0.8333, 1.0, 0.4478], ["Ga", 0.6667, 0.1667, 0.4478], ["Ga", 0.8333, 0.5, 0.4478], ["Ga", 0.0, 0.8333, 0.4478], ["Ga", 1.0, 0.3333, 0.4478], ["N", 0.0, 0.5, 0.4337], ["N", 0.1667, 0.8333, 0.4337], ["N", 0.0, 0.0, 0.4337], ["N", 0.1667, 0.3333, 0.4337], ["N", 0.3333, 0.6667, 0.4337], ["N", 0.3333, 0.1667, 0.4337], ["N", 0.5, 0.5, 0.4337], ["N", 0.6667, 0.8333, 0.4337], ["N", 0.5, 0.0, 0.4337], ["N", 0.6667, 0.3333, 0.4337], ["N", 0.8333, 0.6667, 0.4337], ["N", 0.8333, 0.1667, 0.4337], ["Ga", 0.0, 0.5, 0.3904], ["Ga", 0.1667, 0.8333, 0.3904], ["Ga", 0.0, 0.0, 0.3904], ["Ga", 0.1667, 0.3333, 0.3904], ["Ga", 0.3333, 0.6667, 0.3904], ["Ga", 0.3333, 0.1667, 0.3904], ["Ga", 0.5, 0.5, 0.3904], ["Ga", 0.6667, 0.8333, 0.3904], ["Ga", 0.5, 0.0, 0.3904], ["Ga", 0.6667, 0.3333, 0.3904], ["Ga", 0.8333, 0.6667, 0.3904], ["Ga", 0.8333, 0.1667, 0.3904], ["N", 0.1667, 0.6667, 0.3763], ["N", 0.3333, 1.0, 0.3763], ["N", 0.1667, 0.1667, 0.3763], ["N", 0.3333, 0.5, 0.3763], ["N", 0.5, 0.8333, 0.3763], ["N", 0.5, 0.3333, 0.3763], ["N", 0.6667, 0.6667, 0.3763], ["N", 0.8333, 1.0, 0.3763], ["N", 0.6667, 0.1667, 0.3763], ["N", 0.8333, 0.5, 0.3763], ["N", 0.0, 0.8333, 0.3763], ["N", 1.0, 0.3333, 0.3763], ["H", 0.3333, 1.0, 0.3537], ["H", 0.1667, 0.1667, 0.3537], ["H", 0.3333, 0.5, 0.3537], ["H", 0.5, 0.8333, 0.3537], ["H", 0.6667, 0.6667, 0.3537], ["H", 0.6667, 0.1667, 0.3537], ["H", 0.8333, 0.5, 0.3537], ["H", 0.0, 0.8333, 0.3537], ["H", 1.0, 0.3333, 0.3537], ["Ga", 0.9974, 0.4979, 0.9988], ["Ga", 0.1683, 0.8297, 0.002], ["Ga", 0.9983, 0.0, 0.0004], ["Ga", 0.1621, 0.3251, 0.0013], ["Ga", 0.3308, 0.6588, 0.001], ["Ga", 0.3371, 0.1699, 0.9996], ["Ga", 0.4973, 0.4956, 0.0077], ["Ga", 0.6668, 0.8347, 0.9975], ["Ga", 0.4922, 0.9904, 0.998], ["Ga", 0.6656, 0.331, 0.9942], ["Ga", 0.8278, 0.6558, 0.0005], ["Ga", 0.8318, 0.1664, 0.0062], ["N", 0.1654, 0.6599, 0.015], ["N", 0.3346, 0.0018, 0.0141], ["N", 0.166, 0.1615, 0.015], ["N", 0.3288, 0.4914, 0.0158], ["N", 0.4987, 0.8284, 0.0137], ["N", 0.5053, 0.3329, 0.015], ["N", 0.6647, 0.6672, 0.0136], ["N", 0.8311, 0.9983, 0.0144], ["N", 0.661, 0.1611, 0.0124], ["N", 0.8299, 0.4916, 0.0141], ["N", 0.9955, 0.8297, 0.0137], ["N", 0.9983, 0.3322, 0.0151], ["Ga", 0.166, 0.6652, 0.0575], ["Ga", 0.3339, 0.0006, 0.057], ["Ga", 0.167, 0.1657, 0.0574], ["Ga", 0.3316, 0.4992, 0.0586], ["Ga", 0.5002, 0.8333, 0.0567], ["Ga", 0.5013, 0.3315, 0.0578], ["Ga", 0.6683, 0.6688, 0.0576], ["Ga", 0.8332, 0.9988, 0.0578], ["Ga", 0.6639, 0.1664, 0.0567], ["Ga", 0.8326, 0.4979, 0.0566], ["Ga", 0.9995, 0.8329, 0.0569], ["Ga", 0.0007, 0.3349, 0.0581], ["N", 0.0, 0.5, 0.0715], ["N", 0.1667, 0.8333, 0.0715], ["N", 0.0, 0.0, 0.0715], ["N", 0.1667, 0.3333, 0.0715], ["N", 0.3333, 0.6667, 0.0715], ["N", 0.3333, 0.1667, 0.0715], ["N", 0.5, 0.5, 0.0715], ["N", 0.6667, 0.8333, 0.0715], ["N", 0.5, 0.0, 0.0715], ["N", 0.6667, 0.3333, 0.0715], ["N", 0.8333, 0.6667, 0.0715], ["N", 0.8333, 0.1667, 0.0715], ["Ga", 0.0, 0.5, 0.1148], ["Ga", 0.1667, 0.8333, 0.1148], ["Ga", 0.0, 0.0, 0.1148], ["Ga", 0.1667, 0.3333, 0.1148], ["Ga", 0.3333, 0.6667, 0.1148], ["Ga", 0.3333, 0.1667, 0.1148], ["Ga", 0.5, 0.5, 0.1148], ["Ga", 0.6667, 0.8333, 0.1148], ["Ga", 0.5, 0.0, 0.1148], ["Ga", 0.6667, 0.3333, 0.1148], ["Ga", 0.8333, 0.6667, 0.1148], ["Ga", 0.8333, 0.1667, 0.1148], ["N", 0.1667, 0.6667, 0.1289], ["N", 0.3333, 1.0, 0.1289], ["N", 0.1667, 0.1667, 0.1289], ["N", 0.3333, 0.5, 0.1289], ["N", 0.5, 0.8333, 0.1289], ["N", 0.5, 0.3333, 0.1289], ["N", 0.6667, 0.6667, 0.1289], ["N", 0.8333, 1.0, 0.1289], ["N", 0.6667, 0.1667, 0.1289], ["N", 0.8333, 0.5, 0.1289], ["N", 0.0, 0.8333, 0.1289], ["N", 1.0, 0.3333, 0.1289], ["Ga", 0.1667, 0.6667, 0.1722], ["Ga", 0.3333, 1.0, 0.1722], ["Ga", 0.1667, 0.1667, 0.1722], ["Ga", 0.3333, 0.5, 0.1722], ["Ga", 0.5, 0.8333, 0.1722], ["Ga", 0.5, 0.3333, 0.1722], ["Ga", 0.6667, 0.6667, 0.1722], ["Ga", 0.8333, 1.0, 0.1722], ["Ga", 0.6667, 0.1667, 0.1722], ["Ga", 0.8333, 0.5, 0.1722], ["Ga", 0.0, 0.8333, 0.1722], ["Ga", 1.0, 0.3333, 0.1722], ["N", 0.0, 0.5, 0.1863], ["N", 0.1667, 0.8333, 0.1863], ["N", 0.0, 0.0, 0.1863], ["N", 0.1667, 0.3333, 0.1863], ["N", 0.3333, 0.6667, 0.1863], ["N", 0.3333, 0.1667, 0.1863], ["N", 0.5, 0.5, 0.1863], ["N", 0.6667, 0.8333, 0.1863], ["N", 0.5, 0.0, 0.1863], ["N", 0.6667, 0.3333, 0.1863], ["N", 0.8333, 0.6667, 0.1863], ["N", 0.8333, 0.1667, 0.1863], ["Ga", 0.0, 0.5, 0.2296], ["Ga", 0.1667, 0.8333, 0.2296], ["Ga", 0.0, 0.0, 0.2296], ["Ga", 0.1667, 0.3333, 0.2296], ["Ga", 0.3333, 0.6667, 0.2296], ["Ga", 0.3333, 0.1667, 0.2296], ["Ga", 0.5, 0.5, 0.2296], ["Ga", 0.6667, 0.8333, 0.2296], ["Ga", 0.5, 0.0, 0.2296], ["Ga", 0.6667, 0.3333, 0.2296], ["Ga", 0.8333, 0.6667, 0.2296], ["Ga", 0.8333, 0.1667, 0.2296], ["N", 0.1667, 0.6667, 0.2437], ["N", 0.3333, 1.0, 0.2437], ["N", 0.1667, 0.1667, 0.2437], ["N", 0.3333, 0.5, 0.2437], ["N", 0.5, 0.8333, 0.2437], ["N", 0.5, 0.3333, 0.2437], ["N", 0.6667, 0.6667, 0.2437], ["N", 0.8333, 1.0, 0.2437], ["N", 0.6667, 0.1667, 0.2437], ["N", 0.8333, 0.5, 0.2437], ["N", 0.0, 0.8333, 0.2437], ["N", 1.0, 0.3333, 0.2437], ["H", 0.3333, 1.0, 0.2662], ["H", 0.1667, 0.1667, 0.2662], ["H", 0.3333, 0.5, 0.2662], ["H", 0.5, 0.8333, 0.2662], ["H", 0.6667, 0.6667, 0.2662], ["H", 0.6667, 0.1667, 0.2662], ["H", 0.8333, 0.5, 0.2662], ["H", 0.0, 0.8333, 0.2662], ["H", 1.0, 0.3333, 0.2662], ["O", 0.7753, 0.9824, 0.8747], ["O", 0.6618, 0.7915, 0.8331], ["Lu", 0.8672, 0.2235, 0.8761], ["Lu", 0.2303, 0.5175, 0.6862], ["O", 0.4692, 0.285, 0.7182], ["N", 0.1727, 0.9059, 0.6591], ["Lu", 0.8771, 0.5265, 0.6869], ["Lu", 0.7281, 0.1871, 0.7413], ["Lu", 0.1747, 0.1695, 0.935], ["Lu", 0.3015, 0.2732, 0.6928], ["Lu", 0.6162, 0.4257, 0.7484], ["O", 0.8651, 0.4249, 0.8832], ["Lu", 0.2817, 0.4898, 0.7584], ["O", 0.4222, 0.6809, 0.7835], ["O", 0.4707, 0.4523, 0.7791], ["N", 0.6536, 0.3212, 0.9533], ["O", 0.6798, 0.8558, 0.9572], ["O", 0.2192, 0.8475, 0.8732], ["O", 0.0345, 0.1192, 0.8978], ["Lu", 0.3528, 0.5414, 0.8808], ["O", 0.9235, 0.8025, 0.8414], ["Lu", 0.8358, 0.9857, 0.9205], ["O", 0.3155, 0.3611, 0.9093], ["O", 0.9517, 0.6938, 0.7791], ["Lu", 0.3539, 0.0728, 0.7449], ["Lu", 0.5036, 0.5977, 0.816], ["Lu", 0.3429, 0.2653, 0.8075], ["O", 0.8201, 0.6374, 0.9606], ["O", 0.3804, 0.674, 0.845], ["O", 0.1842, 0.9908, 0.9184], ["O", 0.7728, 0.1471, 0.6958], ["N", 0.4658, 0.9957, 0.7156], ["O", 0.1344, 0.3065, 0.962], ["Lu", 0.4562, 0.8458, 0.7507], ["Lu", 0.7711, 0.8446, 0.7511], ["Lu", 0.9948, 0.3386, 0.7988], ["O", 0.554, 0.7091, 0.8953], ["O", 0.9184, 0.2286, 0.7599], ["O", 0.3551, 0.415, 0.8435], ["Lu", 0.6301, 0.6618, 0.6908], ["Lu", 0.0902, 0.6023, 0.8767], ["Lu", 0.9721, 0.1671, 0.6914], ["N", 0.2656, 0.8588, 0.7715], ["O", 0.1642, 0.8136, 0.9629], ["O", 0.2669, 0.6425, 0.7257], ["O", 0.276, 0.6588, 0.9086], ["O", 0.1579, 0.324, 0.7206], ["N", 0.8212, 0.6745, 0.6671], ["Lu", 0.0985, 0.6735, 0.7515], ["Lu", 0.8379, 0.4933, 0.929], ["O", 0.1354, 0.5379, 0.7805], ["O", 0.1556, 0.3163, 0.6618], ["Lu", 0.6581, 0.3582, 0.8624], ["O", 0.5628, 0.2184, 0.7679], ["O", 0.9889, 0.0034, 0.9594], ["O", 0.3379, 0.6215, 0.9619], ["O", 0.3943, 0.2166, 0.6589], ["Lu", 0.3856, 0.0555, 0.8599], ["Lu", 0.5015, 0.3582, 0.9263], ["O", 0.9931, 0.4797, 0.9585], ["Lu", 0.0723, 0.135, 0.7556], ["O", 0.5966, 0.8088, 0.7215], ["O", 0.9734, 0.2, 0.8371], ["N", 0.9348, 0.957, 0.7846], ["Lu", 0.8758, 0.583, 0.817], ["Lu", 0.5585, 0.8852, 0.861], ["Lu", 0.6116, 0.1426, 0.8076], ["O", 0.9104, 0.9897, 0.7204], ["O", 0.8088, 0.3594, 0.8125], ["O", 0.474, 0.9604, 0.9576], ["Lu", 0.8677, 0.9659, 0.8281], ["Lu", 0.6077, 0.945, 0.6866], ["Lu", 0.0113, 0.8819, 0.6888], ["O", 0.4824, 0.9337, 0.9017], ["O", 0.1126, 0.4136, 0.8849], ["O", 0.3362, 0.7067, 0.6612], ["Lu", 0.0949, 0.9078, 0.7992], ["O", 0.0333, 0.5007, 0.6632], ["O", 0.1855, 0.0717, 0.717], ["O", 0.6772, 0.5385, 0.8378], ["O", 0.3555, 0.2241, 0.9613], ["O", 0.5, 0.2116, 0.8964], ["O", 0.0271, 0.686, 0.9123], ["O", 0.6632, 0.1508, 0.858], ["O", 0.0601, 0.7216, 0.7081], ["Lu", 0.4885, 0.7797, 0.9336], ["O", 0.1779, 0.3134, 0.7878], ["O", 0.8036, 0.1635, 0.9221], ["O", 0.6383, 0.0081, 0.7735], ["O", 0.7139, 0.6422, 0.7327], ["O", 0.4454, 0.9443, 0.8291], ["Lu", 0.2772, 0.8355, 0.6864], ["O", 0.4199, 0.502, 0.6887], ["Lu", 0.2828, 0.7345, 0.811], ["Lu", 0.1594, 0.2433, 0.8622], ["Lu", 0.9902, 0.8173, 0.9431], ["O", 0.9744, 0.0258, 0.6605], ["O", 0.713, 0.3551, 0.6593], ["Lu", 0.6021, 0.1301, 0.9271], ["Lu", 0.7255, 0.6952, 0.8732], ["O", 0.495, 0.2289, 0.8298], ["O", 0.7666, 0.3899, 0.7239], ["O", 0.6723, 0.5056, 0.8998], ["O", 0.0766, 0.6347, 0.8319], ["O", 0.8783, 0.8249, 0.9048], ["O", 0.501, 0.0134, 0.6574], ["Lu", 0.153, 0.4697, 0.9358], ["Lu", 0.07, 0.9176, 0.8765], ["N", 0.194, 0.0802, 0.8431], ["Lu", 0.5486, 0.1988, 0.6838], ["Lu", 0.2667, 0.8536, 0.921], ["O", 0.6485, 0.8169, 0.659], ["O", 0.2314, 0.1019, 0.7776]]}, "definitions": "The barrier for holes is the channel's valence edge less the insulator's, and that for electrons is the insulator's conduction edge less the channel's. By our own rule, the glass's valence edge passes over one filled level for every 20 anions, which in oxides usually puts it 0.2 to 0.7 eV under the highest, and with nitrogen can put it further. Its conduction edge passes over up to as many empty levels that are spread over fewer than ten atoms.", "run_times": ["r²SCAN and HSE06 on the channel's crystal (4 atoms): 11 s on 16 vCPUs (Intel Xeon).", "melt, quench and vibrations of the glass with PET-MAD, 6 runs (102 atoms): 1,807 to 3,813 s each on 4 vCPUs (AMD EPYC).", "r²SCAN relaxation of the glass in the DFT code, 6 runs (102 atoms): 217 to 695 s each on 16 vCPUs (AMD EPYC).", "levels of the glass in the DFT code, once with HSE06 and twice with dielectric-dependent PBE0, 6 runs (102 atoms): 584 to 1,230 s each on 16 vCPUs (AMD EPYC, Intel Xeon).", "melt and quench of the insulator on the channel with PET-MAD, 10 runs (281 atoms): 1,352 to 1,628 s each on 16 vCPUs (AMD EPYC).", "r²SCAN relaxation of the stack in the DFT code, 10 runs (371 atoms): 505 to 1,163 s each on 16 vCPUs (AMD EPYC, Intel Xeon)."]}